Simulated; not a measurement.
{"formula": "TlIn2NpI6", "space_group": "R3", "property": "magnetic ground state among collinear orders", "method": {"name": "r²SCAN+rVV10", "program": "dft", "known_error": "On compounds of Ce, Yb and the actinides in our tests, it told rightly whether a magnet has a net moment or is an antiferromagnet in 29 of 41, and gave moments to 30 of 43 that have no magnetic order."}, "notes": ["The moments are spins alone, and a site's is that within a sphere whose radius is about 0.4 of its atom's shortest bond.", "The values with spin–orbit coupling rest on a further run, with no atom moved and the spins started along c. All the others leave it out. A small change in an actinide's spin doesn't show that the coupling matters little.", "A partly filled 5f shell has several states in r²SCAN, and a calculation can end in one that is up to 0.1 eV per atom above the lowest, with another gap and another ranking of the magnetic orders.", "The moments on neptunium are the spins alone, without the orbital moment, which opposes the spin and is usually as large or larger. The real moments on neptunium, and their order, may be quite different, or they may vanish.", "r²SCAN puts the filled 5f levels of neptunium too high and the empty ones too low, so the real gap may be much wider than r²SCAN's, as it was by 1.5 to 2 eV in our tests of three dioxides."], "caution": "Some of these results are doubtful; see the notes after them.", "structure": {"cell": {"a": 8.602, "c": 21.299}, "sites": [["Tl", "3a", 0, 0, 0], ["In", "3a", 0, 0, 0.2022], ["In", "3a", 0, 0, 0.7219], ["Np", "3a", 0, 0, 0.5156], ["I", "9b", -0.0111, 0.7121, 0.6087], ["I", "9b", 0.0606, 0.3432, 0.1025]], "relaxed_in": "r²SCAN+rVV10", "starting_structure": "a calculated one from the Alexandria database"}, "values": {"magnetic_order": "ferromagnetic", "kind_of_order_is_decided_in_this_method": false, "net_moment_μB_per_formula_unit": 4.0, "magnetisation_T": 0.1, "site_moments_μB": {"Np": 3.85}, "with_spin_orbit": {"sizes_of_spin_moments_μB": {"Np": 3.71}, "net_spin_moment_μB_per_formula_unit": 3.88}, "without_it_on_the_same_k_points": {"sizes_of_spin_moments_μB": {"Np": 3.85}, "net_spin_moment_μB_per_formula_unit": 4.0}, "list_of_orders": [{"order": "parallel spins", "energy_meV_per_magnetic_atom": 0}, {"order": "spins opposed in 2/3 of the Np–Np pairs at 8.60 Å and 2/3 at 8.66 Å", "energy_meV_per_magnetic_atom": 0.0}, {"order": "spins opposed in 2/3 of the Np–Np pairs at 8.60 Å and 1/3 at 8.66 Å", "energy_meV_per_magnetic_atom": 0.0}, {"order": "spins opposed in none of the Np–Np pairs at 8.60 Å and all at 8.66 Å", "energy_meV_per_magnetic_atom": 0.1}]}, "ground_state": {"method": "r²SCAN+rVV10", "program": "dft", "energy_above_hull_meV_per_atom": 69}, "notes_on_the_results": {"notes": ["By their coarse meshes of k-points, the list's energies can be several meV off.", "The crystal's relaxation moved far from the starting structure.", "The magnetic order is undecided, since the lowest states are too close to rank with confidence. One of them has opposed spins and no net moment, and the values are for another. The spins lie 8.6 Å or more apart and hardly couple, so they would be paramagnetic at all but the lowest temperatures.", "This is the lowest state found from four collinear starts. The list's distances and energies, per Np, are from rougher runs with fewer k-points, on the structure relaxed from parallel spins. With the full k-points, and relaxed only where that promised a gain, the best other state lies 0.2 meV per Np higher. The gap depends on the order: in r²SCAN+rVV10 and on the same k-points, another state, with opposed spins and no net moment, has a gap that is 0.08 eV wider."]}}